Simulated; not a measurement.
{"formula": "Zr6PdGa", "space_group": "Pm-3", "property": "electric field gradients and quadrupole couplings", "method": {"name": "r²SCAN", "program": "dft", "known_error": "In our tests on 74 crystals, none a known magnet or with a U, 83 quadrupole couplings lay typically 10% from the measured ones, but small ones can be far off, and in four salts with nearly degenerate d orbitals Fe's Mössbauer splittings were mostly 1.6 to 3 times too large."}, "notes": ["The gradients are for atoms at rest. Vzz is the tensor's principal value of largest size. A coupling is the size of eQVzz/h, for the isotope's tabulated quadrupole moment Q (Stone, IAEA, INDC(NDS)-0833, 2021).", "The gradients are those of the magnetic state, whose order, uneven filling of the orbitals or slight distortion can give a site a gradient or an asymmetry that the structure's symmetry forbids. Where it makes a site's atoms differ, the largest is given. An NQR line leaves out the hyperfine field of that order, which would split it."], "caution": "The crystal's structure or ground state is in some doubt; see the notes after the results.", "structure": {"cell": {"a": 5.477}, "sites": [["Zr", "6f", 0.2479, 0, 0.5], ["Pd", "1a", 0, 0, 0], ["Ga", "1b", 0.5, 0.5, 0.5]], "relaxed_in": "r²SCAN", "starting_structure": "a calculated one from the Alexandria database"}, "values": {"sites": {"Zr": {"Vzz_1e21_V_per_m2": 12.5, "asymmetry": 0.37, "Vzz_axis": "along ⟨100⟩ (towards a neighbouring Zr)", "isotope": "91Zr", "quadrupole_coupling_size_MHz": 53.2, "highest_NQR_line_MHz": 15.6}, "Pd": {"Vzz_1e21_V_per_m2": 0.0}, "Ga": {"Vzz_1e21_V_per_m2": 0.0}}}, "ground_state": {"method": "r²SCAN", "program": "dft", "energy_above_hull_meV_per_atom": 60, "magnetic_order": "ferromagnetic", "kind_of_order_is_decided_in_this_method": false}, "notes_on_the_results": {"notes": ["The remaining notes are on the crystal's structure and ground state.", "DFT often gives a metal weak moments that the real one lacks, so this one's may not be real."]}, "run_times": {"this_property": ["r²SCAN single point with electric field gradients, 2 runs (8 atoms, spin-polarised): 32 s (1,372 k-points) and 50 s (2,662 k-points) on 16 vCPUs (AMD EPYC)."]}}